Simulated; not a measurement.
{"formula": "Hg3Se2Br2", "space_group": "C2/m", "property": "the band gap in LAK, TASK, mTASK or HLE17, semilocal stand-ins for a hybrid", "method": {"name": "a meta-GGA made for gaps, starting from the crystal as relaxed in r²SCAN+rVV10", "program": "VASP 6.6.1", "settings": {"functional": "HLE17"}, "run_in": "HLE17", "in_general": "Each meta-GGA is self-consistent on the ground state's structure and magnetic order, without spin–orbit coupling. Against measured gaps, our mean signed errors for s–p semiconductors and for insulators over 4.5 eV were: TASK +0.1 and −0.5 eV, mTASK +0.4 and +0.5, LAK −0.2 and −2.4, HLE17 −0.3 and −1.7, and r²SCAN −0.6 and −2.5. All were low for oxides with empty d shells, and TASK averaged −0.7 in oxides and fluorides. VASP gives the levels, and our own scripts find the band edges. Any check in GPAW calls Libxc through a wrapper of our own for LAK and HLE17, and makes some of its PAW files afresh.", "caveats": ["HLE17's authors scaled its exchange and correlation empirically, partly to match semiconductors' measured band gaps, and this crystal may have been among those used."]}, "values": {"band_gap_in_HLE17_in_eV": 1.98, "excess_of_the_least_direct_gap_over_the_band_gap_in_HLE17_in_eV": 0.07}, "structure": {"cell": {"a": 17.515, "b": 9.339, "c": 9.889, "beta": 90.53}, "sites": [["Hg", "4e", 0.25, 0.25, 0], ["Hg", "4g", 0, 0.2382, 0], ["Hg", "4i", 0.2262, 0, 0.2842], ["Hg", "4i", 0.4723, 0, 0.7263], ["Hg", "8j", 0.1231, 0.224, 0.7044], ["Se", "8j", 0.0202, 0.232, 0.2535], ["Se", "8j", 0.2334, 0.268, 0.2538], ["Br", "4i", 0.1173, 0, 0.5057], ["Br", "4i", 0.1272, 0, 0.9764], ["Br", "4i", 0.3762, 0, 0.4718], ["Br", "4i", 0.3768, 0, 0.0259]], "relaxed_in": "r²SCAN+rVV10", "starting_structure": "a measured one from the Crystallography Open Database"}, "notes_on_the_results": {"notes": ["Band gap in HLE17, by VASP, on the structure that r²SCAN+rVV10 gave: 1.98 eV, indirect, from the zone-boundary point k = (1, 0, 0) to Γ. The least direct gap is 2.05 eV, at Γ. Here k is in the reciprocal axes of the conventional cell.", "Band gap in r²SCAN+rVV10 itself, by our DFT code in the ground state: 1.75 eV, indirect, from the zone-boundary point k = (1, 0, 0) to Γ."]}, "run_times": {"this_calculation": ["VASP, HLE17 ground state and band-edge search (28 atoms, 18 k-points): 34 min on 16 vCPUs (AMD EPYC)."]}}